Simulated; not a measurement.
{"formula": "Sc6Ni2Pd", "space_group": "Immm", "property": "electric field gradients and quadrupole couplings", "method": {"name": "r²SCAN", "program": "our DFT code", "known_error": "In our tests on 74 crystals, 83 quadrupole couplings of various elements lay typically 10% from the measured ones, and within 25% four times in five, though small ones can be far off."}, "notes": ["The gradients are for atoms at rest. Vzz is the tensor's principal value of largest size. A coupling is the size of eQVzz/h, for the isotope's tabulated quadrupole moment Q (Stone, IAEA, INDC(NDS)-0833, 2021). A site's number counts its element's sites in the structure's order."], "caution": "Some of these results are doubtful; see the notes after them.", "structure": {"cell": {"a": 8.763, "b": 8.943, "c": 8.836}, "sites": [["Sc", "8l", 0, 0.2019, 0.1733], ["Sc", "8m", 0.3025, 0, 0.2473], ["Sc", "8n", 0.3186, 0.2712, 0], ["Ni", "4e", 0.1482, 0, 0], ["Ni", "4i", 0, 0, 0.3745], ["Pd", "2b", 0, 0.5, 0.5], ["Pd", "2d", 0.5, 0, 0.5]], "relaxed_in": "r²SCAN", "starting_structure": "a calculated one from the Alexandria database"}, "values": {"sites": {"Sc1": {"Vzz_1e21_V_per_m2": -1.25, "asymmetry": 0.99, "isotope": "45Sc", "quadrupole_coupling_size_MHz": 6.67, "highest_NQR_line_MHz": 1.28}, "Sc2": {"Vzz_1e21_V_per_m2": 2.01, "asymmetry": 0.67, "Vzz_axis": "along b", "isotope": "45Sc", "quadrupole_coupling_size_MHz": 10.7, "highest_NQR_line_MHz": 2.18}, "Sc3": {"Vzz_1e21_V_per_m2": -2.98, "asymmetry": 0.53, "Vzz_axis": "towards a neighbouring Ni", "isotope": "45Sc", "quadrupole_coupling_size_MHz": 15.9, "highest_NQR_line_MHz": 3.3}, "Ni1": {"Vzz_1e21_V_per_m2": 6.87, "asymmetry": 0.73, "isotope": "61Ni", "quadrupole_coupling_size_MHz": 26.9, "highest_NQR_line_MHz": 14.6}, "Ni2": {"Vzz_1e21_V_per_m2": -2.97, "asymmetry": 0.57, "isotope": "61Ni", "quadrupole_coupling_size_MHz": 11.6, "highest_NQR_line_MHz": 6.13}, "Pd1": {"Vzz_1e21_V_per_m2": -5.92, "asymmetry": 0.55, "isotope": "105Pd", "quadrupole_coupling_size_MHz": 94.4, "highest_NQR_line_MHz": 26.9}, "Pd2": {"Vzz_1e21_V_per_m2": 15.0, "asymmetry": 0.62, "isotope": "105Pd", "quadrupole_coupling_size_MHz": 239, "highest_NQR_line_MHz": 67.3}}}, "ground_state": {"method": "r²SCAN", "program": "our DFT code", "energy_above_hull_meV_per_atom": 21, "magnetic_order": "none"}, "notes_on_the_results": {"notes": ["The gradient at Pd1 and Pd2 is what is left of large parts that cancel. In our repeats of gradients over 0.3 × 10²¹ V/m² that passed our other checks, our DFT code's and VASP's sizes differed by over a quarter at 3 of 36 sites of Pd and 12 of 55 of Pt.", "The gradient at Ni1 and Ni2 is less sure than the known error says. In our repeats of gradients over 0.3 × 10²¹ V/m² that passed our other checks, our DFT code's and VASP's sizes differed by over a quarter at 17 of 48 sites of Ni and 12 of 44 of Ir, against 4% of all others.", "At Ni1, Ni2, Pd1 and Pd2, a coarser mesh of k-points may change the gradient by up to a quarter, or by 0.04 × 10²¹ V/m² where it is small.", "Where the asymmetry is near 1, Vzz's sign and axis say little."]}, "run_times": {"this_property": ["Our DFT code, r²SCAN single point with electric field gradients, 2 runs (18 atoms): 20 s (256 k-points) and 34 s (500 k-points) on 16 vCPUs (AMD EPYC)."]}}